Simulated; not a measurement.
{"formula": "C15H10Cl2O", "space_group": "P-1", "property": "refractive index and optical absorption", "method": {"name": "r²SCAN+rVV10 by independent particles, moved to HSE06's gap, without excitons, local fields, phonons or spin–orbit coupling", "program": "dft", "known_error": "In our tests on three crystals of molecules or rare-gas atoms the refractive index was 6 to 9% too high, partly because their relaxed cells are denser than the measured ones."}, "notes": ["Local fields, which are strong in a molecule or a molecular ion, would lower the index most along its bonds, and can halve the birefringence, though they hardly changed a carbonate's.", "The onsets rest on HSE06's gap, which is too narrow in such crystals, and leave out excitons, which lower a real edge and so take back much of that error, or reverse it. In our two tests, that gap lay 0.3 and 0.4 eV above the measured edge of absorption.", "Coordinates of k are in the reciprocal axes of the conventional cell.", "The remaining notes are on the crystal's structure and ground state.", "In a crystal of molecules, the gap in r²SCAN+rVV10 was typically 35 to 45% narrower than by G₀W₀ in our tests."], "structure": {"cell": {"a": 5.83, "b": 7.149, "c": 14.552, "alpha": 102, "beta": 95.1, "gamma": 93.11}, "sites": [["C", "2i", -0.0008, 0.206, 0.4623], ["C", "2i", 0.0163, 0.0714, 0.2918], ["C", "2i", 0.0684, 0.6373, 0.3773], ["C", "2i", 0.0838, 0.0309, 0.7951], ["C", "2i", 0.1025, 0.519, 0.2084], ["C", "2i", 0.114, 0.903, 0.6309], ["C", "2i", 0.152, 0.7069, 0.4679], ["C", "2i", 0.1977, 0.5436, 0.3025], ["C", "2i", 0.2217, 0.4368, 0.1338], ["C", "2i", 0.3099, 0.1116, 0.8071], ["C", "2i", 0.3416, 0.9827, 0.642], ["C", "2i", 0.4161, 0.477, 0.3202], ["C", "2i", 0.4365, 0.0878, 0.7297], ["C", "2i", 0.4381, 0.3744, 0.1539], ["C", "2i", 0.465, 0.6089, 0.7535], ["H", "2i", 0.0666, 0.4318, 0.8063], ["H", "2i", 0.1118, 0.3432, 0.6426], ["H", "2i", 0.1476, 0.4189, 0.0614], ["H", "2i", 0.1921, 0.134, 0.3009], ["H", "2i", 0.3332, 0.7016, 0.491], ["H", "2i", 0.2988, 0.664, 0.7401], ["H", "2i", 0.3849, 0.1904, 0.8759], ["H", "2i", 0.3884, 0.8485, 0.2614], ["H", "2i", 0.445, 0.9654, 0.583], ["H", "2i", 0.4928, 0.4909, 0.3922], ["O", "2i", 0.2112, 0.222, 0.4779], ["Cl", "2i", 0.0729, 0.9393, 0.1074], ["Cl", "2i", 0.4094, 0.7295, 0.9381]], "relaxed_in": "r²SCAN+rVV10", "starting_structure": "a measured one from the Crystallography Open Database"}, "values": {"refractive_index_at_long_wavelengths": 1.9, "electronic_permittivity": 3.7, "refractive_index_at_589_nm": 2.02, "refractive_index_at_589_nm_by_polarisation": {"at 15° from b": 1.62, "at 23° from a": 1.94, "at 32° from c": 2.49}, "birefringence_at_long_wavelengths": 0.658, "birefringence_at_589_nm": 0.872, "abbe_number": 8.5, "onset_of_direct_absorption_at_1_per_μm_eV": 3.04, "onset_above_band_gap_eV": 0.09, "onset_of_direct_absorption_at_10_per_μm_eV": 3.17, "direct_absorption_at_589_nm_per_μm": 0, "efficiency_of_an_ideal_solar_cell_0.5_μm_thick_by_direct_absorption_percent": 4.2}, "ground_state": {"method": "r²SCAN+rVV10", "program": "dft", "energy_above_hull_meV_per_atom": 218, "magnetic_order": "none"}, "notes_on_the_results": {"notes": ["Every transition is moved up by 0.69 eV, which makes the least direct gap 2.97 eV, as in HSE06. That is also its band gap, to within 0.02 eV.", "The transition across r²SCAN+rVV10's least direct gap, at the zone-boundary point k = (0.5, −0.5, 0), is forbidden or nearly so: its Kane energy 2|p|²/m is under 0.01 eV. The first transition at that point whose mean Kane energy is 1 eV or more lies 0.59 eV higher.", "Some polarisation reaches 1 per μm at 3.00 eV, and at 4.12 eV all of them do, a spread of 1.12 eV. The first polarisation lies at 40° from c and the last at 32° from b, 83° apart.", "Up to 10 eV, the mean ε₂, smoothed by 0.1 eV, has peaks of 6.0 at 3.6 eV, 1.4 at 4.2 eV, 4.7 at 5.8 eV and 1.2 at 7.1 eV.", "The mean indices, the absorption, its onsets and the efficiency are from n and k averaged over the three principal polarisations, whose permittivities are the eigenvalues of the complex tensor. The electronic permittivity is the mean of those eigenvalues in the static limit, and so needn't be the mean index squared.", "Sunlight (AM1.5G) offers 2.1 mA/cm² above the band gap of 2.96 eV, of which a film 500 nm thick on a mirror, with no reflection at its front, absorbs 1.7. With only the radiative loss of a perfect absorber with that gap, a film's efficiency would be 4.2%."]}, "run_times": {"this_property": ["HSE06 single point with band energies (56 atoms, 24 k-points, bands at 4 k-points): 1.7 min on 32 vCPUs (Intel Xeon).", "r²SCAN+rVV10 single point with independent-particle optics (56 atoms, 32 k-points, 230 bands, k·p interpolation between the k-points): 29 s on 16 vCPUs (AMD EPYC).", "r²SCAN+rVV10 single point with independent-particle optics (56 atoms, 32 k-points, 1 k-point for the optics, 74 empty bands): 42 s on 16 vCPUs (Intel Xeon).", "Together these used 73 vCPU-minutes."]}}